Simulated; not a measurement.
{"material": "amorphous Si₈₈Mg₁₂ oxynitride with 6% N", "family": "silicate glasses and oxynitrides", "design": {"base": "Si", "second": "Mg", "second_percent": 12, "third": null, "third_percent": 0, "fourth": null, "fourth_percent": 0, "nitrogen": 6}, "nominal_atomic_percent": {"Mg": 4.25, "N": 3.88, "O": 60.73, "Si": 31.15}, "method": "One cell of this glass, which learned potentials quenched from the melt and DFT then relaxed. One cell's values scatter about the glass's. Springs kept the hot anions from pairing. So fast a quench leaves more disorder than a real glass has, and the composition may really crystallise or unmix. VASP then calculated the cells in r²SCAN+rVV10 at one k-point, without spin. A cell counts as relaxed if no force is over 0.15 eV/Å. A learned potential proposes how the ions follow a strain or a field, and directions in which it slides are pinned. That can leave one cell's modulus a fifth too high. The moduli are Voigt's averages, an upper bound. Neighbours are counted within 1.32 times the cation's usual distance to its three nearest anions, and their means are over the cations. The mean bond length averages each kind of bond's median. The formation energy is from the elements' crystals and molecules, whose runs had their own cutoff and k-meshes, with no correction. The electrons' responses are plain r²SCAN's. The spectrum is of independent electrons on a finer mesh, with the empty bands raised by HSE06's shift. Tauc's line is fitted where α is 30,000 to 200,000 per cm, and no gap is given where it ends well below the cells' lowest transitions. The index is at 633 nm, from ε∞ in a finite field, with that spectrum's dispersion.", "check_against_measurements": {"summary": "Against measurements on dense films and bulk glasses of oxides and oxynitrides, this method's mean error, and its root-mean-square error in a change, were: density 1% low and 5% (45 cases); Young's modulus 18% low and 21% (29 cases); index 1% high and 3% (34 cases); dielectric constant κ 3% low and 37% (76 cases); Tauc gap 13% low and 23% (31 cases, and 1 with no value). Over amorphous materials of all sorts, they were 1% high and 2% for 50 bond lengths, and 1% high and 13% for 53 coordination numbers. No formation energy or thermal conductivity was compared.", "properties": {"density": {"bar": "met", "least_change_taken_as_resolved": "12%"}, "Young's modulus": {"bar": "missed, with an error in a change of 21% (23% among films), against a bar of 11% and 64% for predicting no change", "least_change_taken_as_resolved": "26%"}, "refractive index": {"bar": "missed, with an error in a change of 4.1% among films, against a bar of 3.5% and 19% for predicting no change", "least_change_taken_as_resolved": "7%"}, "dielectric constant κ": {"bar": "missed, with an error in a change of 37% (45% among films), against a bar of 15% and 90% for predicting no change", "least_change_taken_as_resolved": "57%"}, "Tauc gap": {"bar": "missed, with an error in a change of 23%, against a bar of 9% and 39% for predicting no change", "least_change_taken_as_resolved": "26%"}, "mean bond length": {"bar": "missed, with an error in a change of 2.7% among films, against a bar of 2% and 22% for predicting no change", "least_change_taken_as_resolved": "4%"}, "mean coordination number": {"bar": "missed, with an error in a change of 13% (15% among films), against a bar of 10% and 69% for predicting no change", "least_change_taken_as_resolved": "17%"}}}, "atoms_in_the_cell": {"Mg": 4, "N": 4, "O": 62, "Si": 32}, "density_g_per_cm3": 2.542, "youngs_modulus_gpa": 85.875, "mean_coordination": 4.139, "mean_bond_length_angstrom": 1.687, "formation_energy_ev_per_atom": -2.798, "static_dielectric_constant": 4.874, "refractive_index": 1.556, "tauc_gap_ev": 6.7, "bulk_modulus_gpa": 57.612, "shear_modulus_gpa": 34.307, "electronic_dielectric_constant": 2.39, "hse06_gap_between_levels_at_gamma_ev": 5.254, "failures": [], "structure_from_the_learned_potential": {"cubic_cell_side_angstrom": 11.097, "positions_angstrom": {"Mg": [[10.566, 1.254, 0.973], [5.878, 7.04, 2.415], [0.998, 2.074, 3.427], [4.584, 5.538, 4.03]], "N": [[1.363, 6.711, 2.811], [10.046, 8.227, 6.076], [8.622, 0.832, 8.309], [10.087, 7.324, 0.972]], "O": [[8.144, 0.592, 3.42], [6.199, 10.33, 2.225], [1.837, 11.086, 3.711], [2.317, 6.817, 0.236], [9.618, 0.257, 10.83], [0.969, 2.401, 1.442], [6.169, 0.33, 7.175], [4.515, 1.493, 8.892], [10.891, 10.485, 5.084], [2.56, 4.455, 1.44], [0.434, 6.17, 5.355], [3.999, 6.366, 2.331], [3.585, 10.289, 2.083], [1.094, 9.737, 7.376], [1.605, 1.097, 6.887], [6.831, 4.996, 9.048], [7.809, 9.352, 4.345], [4.326, 0.844, 3.996], [3.646, 10.779, 7.23], [5.471, 7.377, 4.337], [9.071, 8.49, 10.217], [4.43, 2.088, 6.264], [9.861, 6.999, 3.58], [10.728, 0.592, 2.76], [4.16, 4.18, 9.524], [8.006, 4.234, 0.123], [7.257, 10.404, 9.514], [3.087, 8.101, 9.063], [7.388, 1.658, 10.711], [5.288, 6.232, 10.711], [7.203, 7.617, 0.632], [9.383, 5.921, 9.708], [1.611, 3.675, 10.257], [6.322, 2.912, 1.694], [8.121, 7.019, 5.506], [0.153, 9.1, 2.698], [4.971, 8.567, 0.764], [4.533, 8.318, 6.74], [0.438, 3.352, 5.936], [8.567, 9.527, 1.817], [10.957, 2.318, 8.253], [4.754, 6.202, 8.099], [3.234, 2.002, 0.163], [2.534, 2.765, 4.353], [3.163, 6.715, 5.018], [9.428, 4.996, 5.386], [7.796, 9.467, 6.978], [2.3, 3.425, 7.762], [1.423, 8.504, 5.06], [6.359, 5.261, 2.993], [7.628, 3.047, 3.897], [5.0, 3.47, 4.075], [0.462, 7.569, 9.65], [5.676, 8.33, 9.258], [8.85, 3.482, 8.868], [2.349, 0.178, 9.4], [3.821, 9.419, 4.532], [8.92, 2.365, 1.66], [4.678, 10.995, 10.968], [10.104, 2.703, 3.997], [9.069, 2.607, 6.38], [2.115, 5.768, 8.864]], "Si": [[3.401, 10.669, 3.636], [8.296, 4.711, 9.695], [10.924, 7.488, 2.471], [8.705, 8.367, 0.72], [0.298, 10.468, 3.532], [2.114, 3.132, 0.605], [5.289, 5.322, 9.345], [1.06, 2.57, 7.198], [4.285, 8.02, 5.164], [2.12, 10.939, 7.779], [1.575, 6.946, 4.561], [10.004, 3.536, 5.441], [6.362, 3.696, 3.137], [4.915, 10.138, 1.218], [5.842, 7.754, 10.763], [10.14, 7.235, 10.323], [7.61, 2.787, 0.72], [8.319, 0.493, 9.987], [9.36, 2.276, 7.933], [2.569, 6.095, 1.696], [4.698, 0.929, 7.366], [0.299, 9.22, 6.014], [3.985, 2.281, 4.698], [8.763, 2.063, 3.279], [3.666, 0.895, 10.149], [7.444, 10.741, 7.89], [2.005, 7.091, 9.766], [2.574, 4.254, 9.097], [7.659, 10.215, 2.997], [8.383, 8.595, 5.732], [9.821, 6.618, 5.219], [4.479, 7.79, 8.245]]}}, "structure_relaxed_by_dft": {"cubic_cell_side_angstrom": 11.011, "positions_angstrom": {"Mg": [[10.53, 1.187, 0.938], [5.867, 6.965, 2.344], [1.117, 2.282, 3.486], [4.635, 5.501, 4.029]], "N": [[1.367, 6.747, 2.765], [9.924, 8.134, 6.069], [8.583, 0.733, 8.274], [10.003, 7.317, 0.936]], "O": [[7.868, 0.641, 3.31], [6.007, 10.122, 2.278], [1.67, 0.149, 3.632], [2.311, 6.732, 0.199], [9.539, 0.125, 10.803], [1.018, 2.261, 1.489], [6.154, 0.293, 7.111], [4.527, 1.478, 8.838], [10.723, 10.443, 5.123], [2.449, 4.411, 1.495], [0.435, 6.119, 5.297], [4.008, 6.246, 2.299], [3.393, 10.168, 2.042], [1.048, 9.654, 7.367], [1.65, 1.046, 6.734], [6.793, 4.884, 8.914], [7.736, 9.338, 4.387], [4.188, 0.921, 3.856], [3.64, 10.646, 7.234], [5.425, 7.463, 4.198], [8.946, 8.439, 10.095], [4.431, 2.032, 6.215], [9.778, 6.966, 3.545], [10.305, 0.633, 2.826], [4.11, 4.132, 9.477], [8.014, 4.228, 0.091], [7.137, 10.313, 9.519], [3.062, 8.031, 8.936], [7.373, 1.664, 10.634], [5.274, 6.15, 10.592], [7.108, 7.581, 0.622], [9.326, 5.891, 9.557], [1.551, 3.635, 10.215], [6.373, 2.938, 1.723], [8.006, 6.93, 5.434], [0.077, 9.129, 2.68], [4.821, 8.443, 0.709], [4.543, 8.272, 6.636], [0.458, 3.355, 5.941], [8.416, 9.451, 1.825], [10.919, 2.151, 8.196], [4.718, 6.121, 7.986], [3.259, 2.02, 0.18], [2.647, 2.997, 4.358], [3.151, 6.722, 4.951], [9.347, 4.944, 5.409], [7.666, 9.269, 7.026], [2.324, 3.311, 7.744], [1.357, 8.482, 5.021], [6.442, 5.265, 3.045], [7.841, 3.029, 3.825], [5.172, 3.437, 4.127], [0.457, 7.562, 9.548], [5.644, 8.256, 9.137], [8.862, 3.421, 8.754], [2.304, 0.226, 9.34], [3.673, 9.46, 4.528], [8.981, 2.35, 1.585], [4.617, 10.884, 10.904], [10.197, 2.718, 3.95], [9.051, 2.475, 6.294], [2.05, 5.697, 8.756]], "Si": [[3.241, 10.662, 3.57], [8.271, 4.652, 9.559], [10.826, 7.491, 2.437], [8.607, 8.333, 0.695], [0.144, 10.473, 3.562], [2.095, 3.086, 0.633], [5.26, 5.236, 9.233], [1.084, 2.495, 7.139], [4.24, 8.049, 5.062], [2.102, 10.841, 7.729], [1.56, 6.929, 4.514], [9.94, 3.489, 5.393], [6.525, 3.69, 3.182], [4.762, 9.99, 1.223], [5.768, 7.689, 10.645], [10.045, 7.21, 10.2], [7.635, 2.792, 0.728], [8.255, 0.447, 9.956], [9.321, 2.163, 7.857], [2.556, 6.053, 1.681], [4.69, 0.889, 7.324], [0.24, 9.148, 6.015], [4.046, 2.338, 4.663], [8.922, 1.89, 3.193], [3.653, 0.9, 10.082], [7.369, 10.587, 7.889], [1.981, 7.033, 9.654], [2.53, 4.197, 9.049], [7.493, 10.129, 3.005], [8.258, 8.492, 5.73], [9.719, 6.551, 5.176], [4.458, 7.716, 8.123]]}}, "run_times": ["melt and quench on the learned potential PET-MAD-S 1.6 (with VASP's single points, to correct its pressure), 6 runs (99 to 102 atoms): 6,789 to 7,470 s each on 4 vCPUs (AMD EPYC).", "r²SCAN+rVV10 relaxation in VASP, 6 runs (99 to 102 atoms): 205 to 809 s each on 16 vCPUs (AMD EPYC, Intel Xeon).", "r²SCAN response to a field in VASP, 4 runs (99 to 102 atoms): 1,165 to 1,761 s each on 16 vCPUs (AMD EPYC).", "r²SCAN response to a field in VASP (again, by damped steps, as the Born charges had missed their sum rule), 3 runs (99 to 101 atoms): 1,643 to 2,601 s each on 16 vCPUs (AMD EPYC).", "r²SCAN+rVV10 force constants in VASP, 4 runs (99 to 102 atoms): 596 to 728 s each on 16 vCPUs (AMD EPYC).", "r²SCAN+rVV10 elastic constants in VASP, 6 runs (99 to 102 atoms): 736 to 1,364 s each on 16 vCPUs (AMD EPYC, Intel Xeon).", "HSE06 levels in VASP, 4 runs (99 to 102 atoms): 162 to 194 s each on 16 vCPUs (AMD EPYC, Intel Xeon).", "r²SCAN optical spectrum in VASP, 4 runs (99 to 102 atoms): 315 to 796 s each on 16 vCPUs (AMD EPYC, Intel Xeon)."]}